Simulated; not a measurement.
{"material": "amorphous SiO₂/largely crystalline HfO₂ with an oxide layer of 50% B and 50% In", "family": "dipole layers between amorphous silica and largely crystalline hafnia", "design": {"dopant": "B", "codopant": "In", "share": 50}, "added_cations_1e14_per_cm2": {"B": 3.63, "In": 3.63}, "method": "Learned potentials made this structure. NEP89 quenched the two films, and PET-MAD relaxed them, and then, with every mass set to 25 u, melted the middle of the stack at 5000 K, held it at 3200 K for 4.5 ps, cooled it to 1400 K in 9 ps and then to 100 K, and relaxed it. r²SCAN at 500 eV (PAW, Γ point, dipole correction) then relaxed it for up to 12 steps, towards 0.12 eV/Å. Atoms tagged 0 stayed where the potentials put them, and those tagged 2 moved as one body. The undoped stacks' and crystalline oxides' values were calculated beforehand in the DFT code, with the same PAW files. A threshold shift is the vacuum step of a blank, which is the same stack with a layer of HfO₂, less this stack's.", "check_against_measurements": "This method missed its check: for six elements, differences between mean shifts were 0.32 V off, where 0.25 was allowed and predicting no change gives 0.44. That supports a large change's direction, and not its size. The other quantities are unchecked. No measured shift was compared for B. No measured shift was compared for In.", "limits": "There is no silicon channel, gate metal or fixed charge, and the layer was put at the interface by hand. The potentials have no explicit long-range electrostatics. PET-MAD's energies favour large dipoles more than r²SCAN's do, so it probably exaggerates differences between layers. The slab's free faces can set its gap. The melt's height is fixed by an assumed volume for each oxide, which the added thickness mostly repeats.", "note": "This is one small glass. Its step scatters from glass to glass by 0.6 to 1.2 V, depending on the layer, so only the mean of many is a prediction. A state's shares are as the DFT code divides it among the atoms, and another division would give other shares.", "zero_of_the_shifts": "The blank only adds HfO₂ to HfO₂, which should shift nothing, yet its vacuum step lies 0.26 ± 0.05 V from that of the stack with no layer, for an unknown cause. So the zero of these shifts is unsure by about that much, and those from the blank were mostly more negative than the measured ones. This layer's mean shift is negative from the blank and positive from the stack with no layer, so the calculation doesn't show which way it moves a threshold.", "threshold_shift_of_all_cells_V": {"mean": -0.071, "standard_error": 0.074, "cells": 126, "mean_from_the_stack_with_no_layer": 0.189}, "r2SCAN": {"vacuum_step_hafnia_less_silica_eV": -1.858, "slab_gap_eV": 3.855, "highest_filled_state_shares": {"Si": 0.0, "O": 0.94, "Hf": 0.06, "In": 0.0, "B": 0.0}, "lowest_empty_state_shares": {"Si": 0.03, "O": 0.51, "Hf": 0.08, "In": 0.36, "B": 0.02}, "threshold_shift_V": 0.006, "largest_force_left_eV_per_angstrom": 0.107, "dopants": {"B": {"effective_coordination_number": 2.94, "oxygen_bond_angstrom": 1.368, "share_of_its_oxygens_on_Si": 0.17, "share_of_its_oxygens_on_Hf": 0.83}, "In": {"effective_coordination_number": 4.31, "oxygen_bond_angstrom": 2.101, "share_of_its_oxygens_on_Si": 0.56, "share_of_its_oxygens_on_Hf": 0.5}}, "Si_O_Si_bridges": 42, "oxygens_on_one_Si": 12, "O_O_bonds": 0}, "structure_from_the_learned_potentials": {"cell_angstrom": [10.5, 10.5, 29.0], "elements": "Si Si Si O O O O O Si O O O O O O O O O Si O Si O O O Si O O O O O Si O Si O O Si Si O Si Si Si O O O Si O O O Si O O Si O Si Si O O O O O O O O Si O O O Si Si O Si Si Hf O O Hf Hf O Hf O O O O O O Hf O Hf O Hf Hf O O Hf Hf O O O O Hf O O Hf O O O O Hf Hf Hf O Hf O O O O O Hf O O O O O Hf O Hf Hf O Hf O O O Hf O Hf O O O O O Hf O O O In O O B B O O O O O In O O B O O O In In B", "tags": "10100011001001011011010010101011010110001111011001101101000110010101100012212221222112122222121212221112112111221111212111212122111122222121112111111111111111111111", "positions_angstrom": [[5.474, 7.707, 11.71], [5.356, 6.507, 6.004], [5.435, 1.767, 9.353], [4.18, 5.397, 5.843], [1.628, 4.806, 5.771], [1.114, 8.47, 7.938], [4.623, 2.699, 10.39], [5.962, 4.179, 12.105], [8.049, 5.33, 6.215], [6.78, 2.412, 8.668], [0.038, 0.406, 12.397], [6.089, 2.103, 6.152], [2.906, 4.525, 8.067], [3.367, 4.126, 12.494], [0.042, 10.028, 6.139], [8.741, 2.332, 12.987], [6.257, 6.866, 12.95], [6.75, 5.894, 5.41], [2.96, 5.586, 9.298], [5.912, 9.198, 12.129], [1.043, 8.726, 6.345], [5.535, 7.738, 10.026], [2.514, 9.02, 5.786], [9.442, 9.755, 8.472], [0.508, 1.861, 9.602], [4.476, 9.098, 7.69], [3.883, 7.51, 11.982], [7.927, 3.803, 6.724], [2.458, 9.786, 12.25], [8.487, 1.21, 6.921], [0.347, 4.626, 10.458], [1.624, 0.958, 10.364], [0.017, 8.71, 9.095], [0.2, 4.538, 12.04], [3.513, 2.834, 6.13], [1.189, 10.309, 11.419], [9.206, 1.231, 11.92], [0.571, 7.324, 5.685], [4.574, 1.642, 6.503], [4.758, 7.742, 8.524], [4.561, 4.021, 11.35], [9.6, 1.789, 10.425], [5.875, 0.432, 10.148], [5.77, 1.17, 12.716], [0.358, 5.767, 6.124], [0.997, 3.372, 9.677], [0.646, 9.085, 10.517], [5.62, 6.753, 7.586], [9.351, 6.058, 8.65], [1.58, 5.724, 10.182], [9.369, 4.939, 9.811], [4.083, 9.208, 6.109], [4.18, 5.199, 10.294], [8.446, 4.783, 16.218], [9.804, 0.37, 7.343], [9.608, 7.429, 9.419], [4.896, 7.964, 5.384], [0.142, 5.61, 7.745], [4.504, 1.344, 8.108], [8.013, 0.156, 11.686], [4.783, 5.627, 14.801], [0.369, 1.413, 8.048], [4.37, 0.25, 5.685], [6.196, 6.348, 14.565], [9.456, 5.36, 5.389], [1.691, 7.439, 13.335], [3.315, 7.041, 8.69], [2.903, 8.381, 12.933], [6.411, 0.132, 11.634], [8.207, 6.273, 7.536], [3.06, 4.377, 6.444], [7.349, 2.369, 7.132], [6.079, 7.548, 18.454], [9.888, 5.142, 23.559], [6.391, 7.949, 23.615], [8.107, 10.084, 19.504], [1.141, 9.1, 23.184], [9.89, 10.392, 23.56], [8.139, 3.849, 23.188], [0.689, 0.175, 17.387], [1.14, 7.63, 21.793], [1.138, 5.106, 21.601], [2.888, 5.142, 23.555], [10.014, 3.766, 19.392], [9.813, 0.949, 19.969], [2.89, 1.266, 22.085], [1.742, 4.606, 14.844], [8.142, 9.099, 23.188], [6.386, 2.699, 23.616], [6.389, 1.263, 22.09], [1.139, 3.85, 23.183], [8.137, 2.378, 21.802], [6.421, 1.098, 19.922], [2.89, 6.516, 22.085], [6.687, 2.235, 18.059], [4.648, 10.355, 21.602], [6.323, 9.051, 19.828], [2.89, 7.952, 23.61], [4.645, 5.106, 21.603], [4.64, 3.85, 23.185], [2.925, 6.26, 19.944], [9.8, 6.323, 19.945], [0.918, 10.346, 19.442], [8.14, 7.629, 21.799], [7.934, 8.298, 18.081], [1.116, 6.018, 17.939], [8.139, 5.103, 21.605], [2.841, 7.223, 17.992], [10.05, 7.504, 18.284], [8.387, 4.812, 19.477], [4.642, 7.63, 21.797], [9.887, 1.264, 22.088], [2.888, 7.963, 16.15], [0.756, 10.14, 15.131], [1.421, 8.476, 18.656], [4.321, 8.661, 18.455], [8.139, 10.354, 21.605], [1.825, 1.245, 15.755], [6.389, 5.14, 23.562], [9.803, 8.986, 19.626], [7.425, 5.163, 14.922], [0.518, 2.696, 15.564], [1.138, 10.355, 21.601], [4.916, 0.679, 14.518], [9.893, 7.952, 23.611], [4.709, 10.362, 19.497], [4.643, 9.1, 23.186], [1.137, 2.379, 21.794], [1.262, 4.757, 19.556], [6.537, 7.483, 15.726], [4.852, 1.131, 17.856], [7.77, 0.517, 17.749], [6.391, 6.514, 22.089], [4.64, 2.38, 21.796], [9.889, 6.515, 22.087], [6.39, 10.39, 23.564], [2.891, 10.392, 23.554], [6.671, 3.716, 19.477], [2.888, 2.702, 23.609], [2.816, 2.286, 17.191], [4.646, 4.723, 19.454], [2.835, 0.57, 19.882], [9.89, 2.702, 23.613], [4.865, 3.391, 17.784], [3.824, 3.835, 14.589], [3.132, 1.827, 14.365], [4.64, 6.098, 17.97], [0.565, 4.012, 15.325], [3.371, 9.027, 15.507], [9.93, 4.789, 15.548], [7.883, 3.438, 16.945], [8.558, 5.797, 17.559], [6.521, 10.416, 15.233], [3.523, 10.302, 15.981], [6.95, 3.071, 13.47], [3.845, 8.953, 14.176], [6.447, 6.25, 19.896], [0.271, 9.831, 16.337], [2.917, 3.717, 19.579], [9.864, 8.797, 16.546], [5.565, 2.588, 14.979], [7.773, 9.222, 16.166], [1.738, 5.487, 12.904], [4.058, 2.281, 17.626]]}, "structure_after_r2SCAN": {"cell_angstrom": [10.5, 10.5, 29.0], "elements": "Si Si Si O O O O O Si O O O O O O O O O Si O Si O O O Si O O O O O Si O Si O O Si Si O Si Si Si O O O Si O O O Si O O Si O Si Si O O O O O O O O Si O O O Si Si O Si Si Hf O O Hf Hf O Hf O O O O O O Hf O Hf O Hf Hf O O Hf Hf O O O O Hf O O Hf O O O O Hf Hf Hf O Hf O O O O O Hf O O O O O Hf O Hf Hf O Hf O O O Hf O Hf O O O O O Hf O O O In O O B B O O O O O In O O B O O O In In B", "tags": "10100011001001011011010010101011010110001111011001101101000110010101100012212221222112122222121212221112112111221111212111212122111122222121112111111111111111111111", "positions_angstrom": [[5.474, 7.7, 11.613], [5.356, 6.507, 6.004], [5.456, 1.735, 9.332], [4.18, 5.397, 5.843], [1.628, 4.806, 5.771], [1.114, 8.47, 7.938], [4.643, 2.636, 10.383], [5.974, 4.155, 12.065], [8.049, 5.33, 6.215], [6.78, 2.412, 8.668], [0.097, 0.444, 12.355], [6.089, 2.103, 6.152], [2.906, 4.525, 8.067], [3.377, 4.061, 12.414], [0.042, 10.028, 6.139], [8.736, 2.285, 12.938], [6.227, 6.839, 12.826], [6.75, 5.894, 5.41], [2.977, 5.58, 9.29], [5.878, 9.195, 12.067], [1.043, 8.726, 6.345], [5.605, 7.737, 9.962], [2.514, 9.02, 5.786], [9.442, 9.755, 8.472], [0.52, 1.883, 9.577], [4.476, 9.098, 7.69], [3.872, 7.473, 11.774], [7.927, 3.803, 6.724], [2.531, 9.807, 12.136], [8.487, 1.21, 6.921], [0.346, 4.62, 10.445], [1.661, 1.005, 10.324], [0.017, 8.71, 9.095], [0.226, 4.479, 12.022], [3.513, 2.834, 6.13], [1.232, 10.348, 11.362], [9.232, 1.204, 11.873], [0.571, 7.324, 5.685], [4.574, 1.642, 6.503], [4.758, 7.742, 8.524], [4.584, 3.982, 11.295], [9.61, 1.774, 10.388], [5.952, 0.377, 10.052], [5.808, 1.171, 12.565], [0.358, 5.767, 6.124], [0.983, 3.396, 9.618], [0.656, 9.12, 10.496], [5.62, 6.753, 7.586], [9.351, 6.058, 8.65], [1.605, 5.711, 10.197], [9.365, 4.949, 9.818], [4.083, 9.208, 6.109], [4.221, 5.166, 10.243], [8.444, 4.666, 15.876], [9.804, 0.37, 7.343], [9.62, 7.425, 9.427], [4.896, 7.964, 5.384], [0.142, 5.61, 7.745], [4.504, 1.344, 8.108], [8.07, 0.083, 11.647], [4.733, 5.51, 14.615], [0.369, 1.413, 8.048], [4.37, 0.25, 5.685], [6.134, 6.241, 14.386], [9.456, 5.36, 5.389], [1.64, 7.426, 13.075], [3.315, 7.041, 8.69], [2.886, 8.332, 12.718], [6.467, 0.088, 11.542], [8.207, 6.273, 7.536], [3.06, 4.377, 6.444], [7.349, 2.369, 7.132], [6.055, 7.36, 17.952], [9.838, 4.936, 23.11], [6.341, 7.743, 23.165], [8.072, 9.925, 19.061], [1.091, 8.894, 22.734], [9.84, 10.186, 23.111], [8.088, 3.644, 22.739], [0.615, -0.024, 16.964], [1.09, 7.424, 21.344], [1.088, 4.9, 21.152], [2.838, 4.936, 23.106], [9.946, 3.576, 18.952], [9.77, 0.772, 19.522], [2.84, 1.06, 21.636], [1.77, 4.513, 14.724], [8.091, 8.893, 22.739], [6.336, 2.494, 23.166], [6.338, 1.057, 21.641], [1.089, 3.644, 22.734], [8.087, 2.173, 21.352], [6.372, 0.918, 19.452], [2.84, 6.31, 21.636], [6.599, 2.074, 17.549], [4.598, 10.15, 21.153], [6.287, 8.876, 19.338], [2.84, 7.746, 23.161], [4.595, 4.9, 21.154], [4.59, 3.644, 22.736], [2.877, 6.069, 19.518], [9.764, 6.117, 19.524], [0.883, 10.164, 19.013], [8.09, 7.423, 21.35], [7.957, 8.158, 17.71], [1.065, 5.836, 17.524], [8.088, 4.897, 21.156], [2.789, 7.024, 17.597], [10.02, 7.335, 17.91], [8.315, 4.614, 19.048], [4.592, 7.424, 21.348], [9.837, 1.058, 21.638], [2.715, 7.827, 15.799], [0.787, 9.925, 14.723], [1.388, 8.294, 18.282], [4.274, 8.458, 18.019], [8.088, 10.148, 21.156], [1.726, 1.107, 15.376], [6.339, 4.934, 23.113], [9.776, 8.817, 19.246], [7.38, 5.071, 14.643], [0.445, 2.577, 15.193], [1.088, 10.149, 21.152], [4.871, 0.51, 14.283], [9.842, 7.746, 23.162], [4.666, 10.158, 19.05], [4.593, 8.894, 22.736], [1.087, 2.173, 21.345], [1.186, 4.558, 19.117], [6.462, 7.319, 15.619], [4.771, 0.954, 17.425], [7.742, 0.375, 17.294], [6.341, 6.308, 21.64], [4.59, 2.175, 21.346], [9.838, 6.309, 21.638], [6.34, 10.184, 23.115], [2.841, 10.187, 23.104], [6.6, 3.525, 18.997], [2.837, 2.496, 23.16], [2.68, 2.082, 16.871], [4.584, 4.549, 19.026], [2.798, 0.384, 19.451], [9.84, 2.496, 23.163], [4.724, 3.219, 17.376], [3.821, 3.689, 14.505], [3.137, 1.726, 14.104], [4.581, 5.911, 17.54], [0.546, 3.909, 15.043], [3.278, 8.888, 15.231], [9.916, 4.699, 15.212], [7.893, 3.299, 16.558], [8.509, 5.676, 17.194], [6.468, 10.163, 14.872], [3.403, 10.161, 15.695], [6.932, 2.992, 13.4], [3.877, 8.791, 13.963], [6.4, 6.066, 19.435], [0.272, 9.607, 15.91], [2.853, 3.542, 19.185], [9.87, 8.568, 16.104], [5.584, 2.375, 14.937], [7.82, 9.106, 15.82], [1.808, 5.45, 12.805], [3.939, 2.087, 17.258]]}, "run_times": ["melt and quench of 2 cells with the learned potential PET-MAD, 64 runs (164 atoms): 2,041 to 6,182 s each on 4 vCPUs (AMD EPYC, Intel Xeon).", "r²SCAN relaxation, 128 runs (164 atoms): 115 to 1,090 s each on 16 vCPUs (AMD EPYC, Intel Xeon).", "HSE06 single point, 4 runs (164 atoms): 442 to 849 s each on 16 vCPUs (AMD EPYC, Intel Xeon)."]}